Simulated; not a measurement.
{"formula": "Ag5PS4Cl2", "space_group": "Amm2", "property": "Bader charges", "method": {"name": "r²SCAN, with Bader's analysis of the density", "program": "our DFT code", "known_error": "In our tests on over 100 crystals, our DFT code's and VASP's mean charges of an element differed by 0.01 e in the median, and by about 0.3 e at most, in perchlorates, where our DFT code's match a calculation with all the electrons."}, "notes": ["A Bader charge is not an oxidation state: in a salt it's usually smaller, and in an alloy it also counts how the atoms share the space.", "Our own script averages the atoms' charges, and gives any maximum of the density on a bond between two like atoms of a non-metal or metalloid to those atoms.", "The remaining notes are on the crystal's structure and ground state.", "r²SCAN puts Cu's and Ag's filled d levels too high, so such a compound's gap is typically 0.6 to 1.1 eV too narrow, and can close."], "structure": {"cell": {"a": 7.419, "b": 11.22, "c": 6.211}, "sites": [["Ag", "2a", 0, 0, 0], ["Ag", "8f", 0.2803, 0.1945, 0.4562], ["P", "2b", 0.5, 0, 0.0547], ["S", "4c", 0.272, 0, 0.2467], ["S", "4e", 0.5, 0.1463, 0.8524], ["Cl", "4d", 0, 0.1698, 0.7053]], "relaxed_in": "r²SCAN", "starting_structure": "a measured one from the Crystallography Open Database"}, "values": {"mean_charges_e": {"Ag": 0.51, "P": 1.39, "S": -0.68, "Cl": -0.61}, "mean_basin_volumes_Å3": {"Ag": 20.3, "P": 10.9, "S": 23.7, "Cl": 25.6}}, "ground_state": {"method": "r²SCAN", "program": "our DFT code", "energy_above_hull_meV_per_atom": 0, "magnetic_order": "none"}, "run_times": {"this_property": ["Our DFT code, r²SCAN single point with Bader charges (12 atoms, 144 k-points): 33 s on 4 vCPUs (AMD EPYC)."]}}